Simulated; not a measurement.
{"formula": "BaAu11Ga", "space_group": "C2/m", "property": "relaxed structure and formation energy", "method": {"name": "r²SCAN", "program": "dft", "known_error": "On alloys and other crystals with few anions or none in our tests, it missed measured formation enthalpies by 0.05 eV per atom and volumes by 1.5% on average. Its competing phases and elements may have used any of our builds. Put on one zero, their energies agreed within 0.13 meV per atom in nine of ten, but about one magnetic run in fifty ended in another state."}, "notes": ["A learned potential took the relaxation's first steps, and DFT finished it. No distortion of lower symmetry was looked for, except any that an order of spins or orbitals brings, so the crystal may be unstable against one.", "The values with spin–orbit coupling rest on a further run, with no atom moved. All the others leave it out.", "The hull is built from a list of measured and predicted phases of these elements, in the same method. Most of those were relaxed by a learned potential and then loosely by DFT, which in a few left the potential's cell as it was.", "In our tests the cohesive energies of 22 transition metals missed by 0.4 eV per atom on average, and a compound carries its elements' errors in proportion.", "The states at the Fermi level are averaged over about 0.1 eV.", "A label such as Au1 counts that element's sites, in the structure's order.", "The formation energy is relative to bcc Ba, fcc Au and α-Ga.", "Our list of phases has no other structure of this formula, so none was compared."], "structure": {"cell": {"a": 5.52, "b": 13.113, "c": 7.301, "beta": 105.01}, "sites": [["Ba", "2a", 0, 0, 0], ["Au", "2c", 0, 0, 0.5], ["Au", "4e", 0.25, 0.25, 0], ["Au", "8j", 0.0712, 0.3914, 0.23], ["Au", "8j", 0.1251, 0.1826, 0.3489], ["Ga", "2d", 0, 0.5, 0.5]], "relaxed_in": "r²SCAN", "before_relaxation": {"source": "a calculated one from the Alexandria database", "space_group": "C2/m", "cell": {"a": 5.564, "b": 13.261, "c": 7.418, "beta": 105.84}, "sites": [["Ba", "2a", 0, 0, 0], ["Au", "2c", 0, 0, 0.5], ["Au", "4e", 0.25, 0.25, 0], ["Au", "8j", 0.0767, 0.3913, 0.2305], ["Au", "8j", 0.1281, 0.1821, 0.3491], ["Ga", "2d", 0, 0.5, 0.5]]}}, "values": {"formation_energy_eV_per_atom": -0.254, "energy_above_hull_meV_per_atom": 19, "cohesive_energy_eV_per_atom": 3.53, "band_gap_eV": 0.0, "states_at_fermi_level_per_eV_per_atom": 0.26, "unenhanced_sommerfeld_coefficient_mJ_per_K2_per_mol_of_atoms": 0.62, "density_g_per_cm3": 15.45, "volume_Å3_per_atom": 19.63, "magnetic_order": "none", "formation_energy_with_spin_orbit_eV_per_atom": -0.251, "band_gap_with_spin_orbit_eV": 0.0, "states_at_fermi_level_with_spin_orbit_per_eV_per_atom": 0.27, "dimensions_of_bonding": 3, "is_polar": false, "nearest_neighbours_Å": {"Au–Ga": 2.54, "Au–Au": 2.76, "Ba–Au": 3.43}, "neighbours": {"Ba": "18 Au at 3.43 to 3.65 Å", "Au1": "2 Ga at 2.76 Å, 8 Au (4 at 2.80 and 4 at 3.02 Å) and 2 Ba at 3.65 Å [icosahedron]", "Au2": "10 Au at 2.76 to 2.97 Å and 2 Ba at 3.56 Å [icosahedron]", "Au3": "1 Ga at 2.54 Å, 9 Au at 2.80 to 3.25 Å and 2 Ba at 3.47 and 3.54 Å", "Au4": "11 Au at 2.80 to 3.28 Å, 1 Ga at 3.17 Å and 1 Ba at 3.43 Å", "Ga": "10 Au (4 at 2.54, 2 at 2.76 and 4 at 3.17 Å)"}, "shortest_distances_of_other_pairs_Å": {"Ba–Ga": 3.97}, "lowest_mixture_of_other_formulas": [{"formula": "BaAu13", "space_group": "Fm-3c", "share_of_atoms": 0.538, "formation_energy_eV_per_atom": -0.215, "structure_is_by_analogy": true}, {"formula": "BaAu5Ga2", "space_group": "Pnma", "share_of_atoms": 0.308, "formation_energy_eV_per_atom": -0.511, "structure_is_by_analogy": true}, {"formula": "Au", "share_of_atoms": 0.154}], "energy_above_that_mixture_meV_per_atom": 19}, "notes_on_the_results": {"notes": ["The relaxed crystal is itself among the listed phases, one from Alexandria.", "No lower state came from starting with parallel spins."]}, "run_times": {"relaxation_and_ground_state": ["The learned potential PET-MAD, first guess at the structure, which DFT may not use (13 atoms): 16 s on 4 vCPUs (AMD EPYC).", "r²SCAN single point, 2 runs (13 atoms): 18 s (144 k-points, light settings) and 26 s (45 k-points, spin-polarised) on 4 vCPUs (AMD EPYC).", "r²SCAN single point, 3 runs (13 atoms): from 13 s (144 k-points, spin-polarised, light settings) to 19 s (375 k-points) on 16 vCPUs (AMD EPYC), summing to 51 s.", "r²SCAN relaxation, 2 runs (13 atoms): 17 s (160 k-points, 6 steps) and 30 s (375 k-points, 4 steps) on 16 vCPUs (AMD EPYC).", "r²SCAN single point with band energies (13 atoms, 160 k-points, bands at 294 k-points): 38 s on 16 vCPUs (AMD EPYC).", "r²SCAN single point with density of states (13 atoms, 80 k-points, 640-point k-mesh for the density of states): 21 s on 16 vCPUs (AMD EPYC).", "r²SCAN+SOC single point with density of states (13 atoms, 80 k-points, 640-point k-mesh for the density of states): 75 s on 16 vCPUs (AMD EPYC).", "Together these used 66 vCPU-minutes."]}}